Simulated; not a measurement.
{"title": "Diffusion of Cd through CuAl₂, by Al vacancies", "series": ["Cd in intermetallic compounds, on a host atom's site", "Guests in CuAl₂, on the Al site"], "method": "Plane-wave PAW DFT in our DFT code, in a neutral periodic cell of the ideal crystal, of fixed size, at 0 K, with no zero-point energy or spin–orbit coupling. The learned potential PET-MAD-S 1.6 proposed starting structures, and gives none of the values. r²SCAN relaxed them with quicker settings: a 2×2×2 k-mesh, a smearing of 0.2 eV, coarser grids, larger cores for a host's late metals, and plane waves that fade out around 390 eV. r²SCAN's energies are single points at those structures, on a 6×6×5 mesh (interpolated from a coarser one) with that cutoff at 450 eV and a search for lower electronic and magnetic states, and are extrapolated from a smearing of 0.1 eV to none. PBEsol, RPBE and optB86b-vdW gave single points on the coarse mesh, with spin only where r²SCAN has moments and with those structures stretched to each one's own lattice, and take r²SCAN's correction for the mesh.", "search": "The potential found 16 forms and tried 66 paths between them. r²SCAN then made 15 relaxations, screened the saddles that could matter by single points, and made 12 climbing-image elastic bands, from bent starts. No saddle's vibrations were calculated. The search allows one vacancy, within 5.6 Å of the guest, and at most one host atom on a wrong site, so it leaves out clusters of vacancies. This is diffusion through the perfect lattice, while in a real film grain boundaries are often much faster.", "definitions": "The migration barrier is the highest saddle of the lowest path found on which the guest can travel without end, over the defect's lowest form. The pair has to travel as a whole, so the vacancy must also get round the guest, or leave it and come back. A binding energy is positive where the two attract. The activation energies are the highest saddle over the lone guest on its site, with and without the cost of making the vacancy, and hold at low temperature while few guests are paired. But where a vacancy costs less than the binding energy, most guests on these sites are paired in equilibrium, so the one with equilibrium vacancies counts from the pair, and equals the migration barrier. Clusters aren't allowed for. A guest that prefers another sort of site has to pay that difference too. A removed host atom goes to a reservoir at either of two limits. Each is where the host meets that pure element (face-centred cubic Cu; face-centred cubic Al) or, if that comes first, where the other element's vacancies cost nothing. Each method has its own limits, which are named as in r²SCAN. These are outer bounds, which ignore antisites, the host's other compounds and any that the guest would form. A relaxation volume is by how much the defect would swell the crystal at a fixed shape (which the bulk modulus also assumes), and directions are on the conventional cell's three axes.", "known_errors": "Against measurements, the main method's activation energies with equilibrium vacancies, taken at a pure element's chemical potential or midway between the two and not at these records' narrower limits, were 51% off on average (2.25 eV, and at worst 101% too high, for Mo in MoSi₂) for 10 cases in TiC, ZrC, NbC, NiAl, MoSi₂, TiSi₂, CoSi₂ and TiN, and 9 were too high. That misses our mark for the values. The other functionals erred alike. The cell's size and the search's limits explain a part. The rest, which wasn't tested, is probably that real samples are off stoichiometry, and diffuse by clusters of defects or along boundaries. So diffusion in a real film may be many decades faster. The barrier wasn't checked apart from the other terms. In tests, a final mesh 1.6 times as dense moved 9 barriers by 0.01 eV on average (0.4% of their size, and 0.03 eV at most), and 21 vacancies' formation energies by 0.03 eV on average (1.4% of their size, and 0.13 eV at most). Cells of twice the size moved 14 barriers by 0.09 eV on average (3.0% of their size, and 0.39 eV at most), and 12 vacancies' formation energies by 0.07 eV on average (2.3% of their size, and 0.29 eV at most). VASP in our DFT code's place moved 7 barriers by 0.01 eV on average (0.3% of their size, and 0.02 eV at most), and 4 vacancies' formation energies by 0.01 eV on average (0.3% of their size, and 0.02 eV at most). The search can miss a lower path or form. Of 53 routes that a test searched again, twice as hard and with other potentials, 4 ended with a saddle or a resting form over 0.1 eV lower, and 2 with one that much higher, by up to 23% of the barrier. Binding energies are less sure in proportion. The denser mesh moved 7 of them by 0.03 eV on average (9% of their size, and 0.06 eV at most), and the larger cells moved 10 by 0.04 eV (10%, and 0.14 eV at most).", "doubts": ["Some of these results are doubtful; see the notes after them."], "host": {"name": "CuAl₂", "structure": "the θ phase", "space_group": "I4/mcm (140)", "r²SCAN lattice constants, Å": [6.001, 6.001, 4.801], "r²SCAN bulk modulus, GPa": 114, "supercell": "96 sites, at least 12 Å from their images", "formation energy, eV per atom": {"r²SCAN": -0.16, "PBEsol": -0.17, "RPBE": -0.15, "optB86b-vdW": -0.16}, "r²SCAN mean Bader charges, e": {"Cu": -2.1, "Al": 1.06}, "r²SCAN chemical potentials, in eV from the pure elements'": {"Cu-rich": {"Cu": 0.0, "Al": -0.24}, "Al-rich": {"Cu": -0.48, "Al": 0.0}}}, "values": {"migration barrier, eV": {"r²SCAN": 0.97, "PBEsol": 0.92, "RPBE": 0.93, "optB86b-vdW": 0.86}, "vacancy's formation energy, eV": {"against pure Al": {"r²SCAN": 1.33, "PBEsol": 1.5, "RPBE": 1.3, "optB86b-vdW": 1.4}, "Cu-rich": {"r²SCAN": 1.09, "PBEsol": 1.24, "RPBE": 1.07, "optB86b-vdW": 1.16}, "Al-rich": {"r²SCAN": 1.33, "PBEsol": 1.5, "RPBE": 1.3, "optB86b-vdW": 1.4}}, "activation energy with equilibrium vacancies, eV": {"Cu-rich": {"r²SCAN": 1.58, "PBEsol": 1.73, "RPBE": 1.51, "optB86b-vdW": 1.57}, "Al-rich": {"r²SCAN": 1.82, "PBEsol": 2.0, "RPBE": 1.74, "optB86b-vdW": 1.81}}, "binding energy of the lowest pair, eV": {"r²SCAN": 0.47, "PBEsol": 0.43, "RPBE": 0.5, "optB86b-vdW": 0.44}, "activation energy at a fixed concentration of vacancies, eV": {"r²SCAN": 0.49, "PBEsol": 0.5, "RPBE": 0.44, "optB86b-vdW": 0.42}, "r²SCAN binding energy of a pair 5.51 Å apart, partly with the quicker settings, eV": 0.08, "the path's highest hop that moves the guest": {"in which": "the guest moves 2.75 Å", "its top over the lowest pair, eV": {"r²SCAN": 0.94, "PBEsol": 0.96, "RPBE": 0.82, "optB86b-vdW": 0.84}}, "directions": "That barrier is for travel along [0 0 1] or any equivalent. A vacancy that goes further than 5.6 Å from the guest wasn't tried, and might open more directions at that barrier.", "migration barrier within the (1 1 0) plane or any equivalent (an upper bound), eV": {"r²SCAN": 1.0, "PBEsol": 0.92, "RPBE": 0.97, "optB86b-vdW": 0.9}, "migration barrier in all three dimensions (an upper bound), eV": {"r²SCAN": 1.32, "PBEsol": 1.32, "RPBE": 1.2, "optB86b-vdW": 1.19}, "agreement": "r²SCAN, PBEsol, RPBE and optB86b-vdW put the migration barrier from 0.86 to 0.97 eV, a spread of 11% of r²SCAN's value."}, "rates": {"about": "Each is log₁₀ of a rate in s⁻¹, as ν exp(−E/kT) with that functional's energy. ν is 3.8 THz, the frequency in a sine-shaped well of the limiting hop's r²SCAN height, length and mass. That leaves out the entropy and the number of equivalent hops, which can add two or more decades, and an error of 0.1 eV is 0.75 decades at 400 °C.", "one pair's passages over the highest saddle": {"100 °C": {"r²SCAN": -0.5, "PBEsol": 0.1, "RPBE": -0.0, "optB86b-vdW": 1.0}, "400 °C": {"r²SCAN": 5.3, "PBEsol": 5.7, "RPBE": 5.6, "optB86b-vdW": 6.1}, "800 °C": {"r²SCAN": 8.0, "PBEsol": 8.2, "RPBE": 8.2, "optB86b-vdW": 8.5}}}, "the lowest form, in r²SCAN": {"form": "The guest is on a site of Al, 0.45 Å from its centre. Empty site: Al (2.2 Å from the guest).", "guest's nearest atoms' distances, Å": {"Cu": [2.75, 2.75, 2.75, 2.75], "Al": [2.95, 2.95, 2.95, 2.95, 3.09, 3.09, 3.13, 3.13]}, "guest's Bader charge, e": 0.11, "guest's Bader volume, Å³": 19.7, "guest's moment, μB": 0.0, "relaxation volume, Å³": -0.2, "atoms around the guest (x y z from it, Å)": "Cu 2.38 0.65 1.20; Cu -0.65 -2.38 1.20; Cu 2.38 0.65 -1.20; Cu -0.65 -2.38 -1.20; Al -1.61 -0.31 2.45; Al 0.31 1.61 2.45; Al -1.61 -0.31 -2.45; Al 0.31 1.61 -2.45; Al -2.73 -1.45 0.00; Al 1.45 2.73 0.00; Al 1.42 -1.42 2.40; Al 1.42 -1.42 -2.40"}, "the highest saddle, in r²SCAN": {"on a hop in which": "an atom of Al moves 2.72 Å", "that atom's nearest atoms' distances, Å": {"Cu": [2.33, 2.35], "Al": [2.73, 2.73, 2.94], "Cd": [2.79]}, "guest's nearest atoms' distances, Å": {"Cu": [2.64, 2.66, 2.68, 2.7], "Al": [2.79, 2.8, 2.95, 2.95, 3.04, 3.06, 3.08, 3.22, 3.32, 3.33]}, "guest's Bader charge, e": -0.26, "guest's Bader volume, Å³": 19.9, "guest's moment, μB": 0.0, "relaxation volume, Å³": 5.0, "atoms around the guest (x y z from it, Å)": "Cu -0.92 -2.18 1.18; Cu 2.19 0.88 -1.22; Cu -0.92 -2.18 -1.24; Cu 2.31 0.75 1.17; Al 0.67 2.44 1.19; Al -1.97 1.99 -0.01; Al 1.19 -1.24 2.40; Al 1.17 -1.20 -2.44; Al 0.09 1.84 -2.42; Al -1.87 -0.13 2.41; Al -1.85 -0.11 -2.46; Al -2.98 -1.23 -0.06; Al 1.14 -3.12 -0.03; Al 3.09 -1.25 -0.05"}, "path": {"about": "Energies here are r²SCAN's with the quicker settings, over form A, which is the lowest with the final ones. These hops can be repeated without end, and each round advances the guest by 2.4 Å along [0 0 1] on average.", "forms": {"A": {"energy, eV": 0.0, "form": "The guest is on a site of Al, 0.45 Å from its centre. Empty site: Al (2.2 Å from the guest)."}, "B": {"energy, eV": 0.3, "form": "The guest is on a site of Al, 0.2 Å from its centre. Empty site: Al (2.9 Å from the guest)."}, "C": {"energy, eV": 0.31, "form": "The guest is on a site of Al, 0.17 Å from its centre. Empty site: Al (3.1 Å from the guest)."}}, "hops": [{"from": "B", "to": "C", "in which": "an atom of Al moves 2.72 Å", "top, eV": 0.89}, {"from": "C", "to": "B", "in which": "an atom of Al moves 2.72 Å", "top, eV": 0.89}, {"from": "B", "to": "B", "in which": "the guest moves 2.75 Å", "top, eV": 0.87}]}, "notes_on_the_results": {"doubts": ["A host atom's hop limits the path, and atoms can take wrong sites well under its top. Cycles with two host atoms on wrong sites weren't tried, so the barrier is an upper bound."]}, "run_times": ["r²SCAN relaxation of the perfect supercell, in our DFT code (96 atoms): 31 s on 16 vCPUs (AMD EPYC).", "r²SCAN single points at the full cutoff, on the fine mesh with a search for lower electronic states, and on the coarse mesh, in our DFT code, 2 runs (95 to 96 atoms): 381 to 420 s each on 16 vCPUs (AMD EPYC).", "single points in PBEsol, RPBE, optB86b-vdW, in our DFT code, 2 runs (95 to 96 atoms): 53 to 61 s each on 8 vCPUs (AMD EPYC).", "relaxations of a reference crystal or molecule in each functional, in our DFT code, 8 runs (1 to 6 atoms): 5 to 119 s each on 8 vCPUs (AMD EPYC, Intel Xeon 6975P-C, Intel Xeon Platinum 8488C).", "a search for forms and paths with the learned potential PET-MAD-S 1.6, which only proposes structures (95 atoms): 375 s on 8 vCPUs (Intel Xeon).", "a stretch of the search for the lowest path, which is many r²SCAN relaxations and elastic bands, in our DFT code (95 atoms): 171 s on one H100.", "r²SCAN single points at the full cutoff, on the fine mesh with a search for lower electronic states, and on the coarse mesh, in our DFT code, 8 runs (95 to 96 atoms): 23 to 27 s each on one H100.", "single points in PBEsol, RPBE, optB86b-vdW, in our DFT code, 2 runs (95 to 96 atoms): 10 to 32 s each on one H100.", "a search for single sites' forms with the learned potential PET-MAD-S 1.6, which only proposes structures, 2 runs (95 to 96 atoms): 78 to 171 s each on 4 vCPUs (AMD EPYC, Intel Xeon).", "r²SCAN relaxations of one site, in our DFT code, 2 runs (95 to 96 atoms): 37 to 47 s each on 8 vCPUs (AMD EPYC, AMD EPYC 9755)."]}